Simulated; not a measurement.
{"series": "Scattering at Al(100), with adsorbed oxygen", "what_changes": "its amount", "about": "These values are gathered from the members' own records, and the series may have further members that aren't given here. A pair of members is compared in the methods that have both. The methods disagree on it if two put it in opposite orders, each by more than any stated margin, and it's otherwise too close to tell if one is within that margin. Signs are counted likewise. A percentage is null where the mean size is within the margin. Agreement between methods doesn't show that they're right.", "quantities": [{"quantity": "drift_lost", "methods_and_checks": ["Plane-wave PAW DFT in the DFT code gave the probabilities with which the face reflects each Bloch state at the Fermi level of a half-infinite crystal into each other one. Boltzmann's equation then gave what that costs a current along the face, with the crystal's own band velocities and one mean free path for all states. Nothing is fitted. Structures were relaxed in r²SCAN (with rVV10 under a sheet), in cells about 1 nm wide, but for steps and ordered layers. A learned potential first relaxed any defects and roughness, and annealed or melted any cover that was laid at random, which may have ordered. All methods share those structures. Faces and their endings were chosen by their geometry, and not by their energies. drift_lost is 0 for a face that keeps every electron's velocity along it, and 1 for a diffuse one, and it passes 1 where electrons are turned back. One minus it is the specularity that gives a thick film the same resistivity under Fuchs' boundary condition on this crystal's own Fermi surface. That isn't the one that the free-electron formula would fit, nor the share that keeps its wavevector. The added resistivity times the thickness is for one such face on a film that is much thicker than the mean free path, and doesn't depend on that path. Both are means over the current's directions in the face, unless one is named. A point defect's cross-section is the rise in drift_lost over the flat bare face's, times the area for each defect. The atoms are frozen. Left out are roughness on scales beyond the cell, any conduction by surface states or by a covering layer itself, collisions while an electron lingers at the face, and a thin film's own quantised bands. This method missed its lab check. The main method differed from 14 measured rises in resistivity of thin single-crystal films, of 6 elemental metals, by a factor of 1.8 on average (all too low), with a guessed roughness or cover and the other face diffuse. In the one magnet it was over fourfold too low. It differed from 12 measured effects of covering or roughening a face by a factor of 2.0 on average, and on differences between one metal's covers did hardly better than predicting none. Nearly all of those measurements are from one laboratory. No compound has a firm check. Earlier calculations of scattering at faces missed too. For adsorbates in eight small cells, a cutoff of 570 eV, a thicker slab and a denser self-consistent mesh each moved drift_lost by at most 1.5%, four times the summed k-points by at most 3% (but one bare face's by 7%), and a deeper and finer relaxation by at most 6%. Cells 1.5 times as wide moved it by at most 3% for four rough faces and by +13% for an oxidised one, and raised four lone adsorbates' cross-sections by 0 to 23%. A smearing of 0.2 eV can itself change a face's reflections. Quantum wave packets, in tight-binding models fitted to DFT, were run on wide unrelaxed films 4 to 10 nm thick, with a lifetime of 15 fs. Their rise over the bulk's resistivity was the following multiple of this model's for the same finite film: 1.07 to 1.4 for rough Cu(111) and Cu(100), 1.4 to 1.6 for rough Rh(111), 1.6 to 2.4 for rough Mo(100), 0.8 to 0.9 for flat Cu(111), 1.2 to 1.3 for flat Rh(111), and 1.6 to 1.9 for flat Mo(100). On flat Cu(100) they gave a rise of 2 to 4%, where this model gives under 0.5%."], "members": [{"member": "flat and bare", "r²SCAN": 0.075, "PBEsol": 0.071, "LAK": 0.069}, {"member": "one adsorbed O in the cell", "note": "It has one in each 128 Å².", "r²SCAN": 0.288, "PBEsol": 0.279, "LAK": 0.298}, {"member": "about 8 O atoms on each nm², laid at random and annealed", "r²SCAN": 0.731, "PBEsol": 0.726, "LAK": 0.741}, {"member": "about 16 O atoms on each nm², laid at random and annealed", "note": "Its two samples' drift_lost differs by 0.11.", "r²SCAN": 0.622, "PBEsol": 0.611, "LAK": 0.635}], "agreement": {"margin": 0.02, "all methods": {"on_each_member's_sign": {"agree": 4, "disagree": 0}, "on_each_pair's_order": {"agree": 6, "disagree": 0}}, "PBEsol against r²SCAN": {"on_each_member's_sign": {"agree": 4, "disagree": 0}, "on_each_pair's_order": {"agree": 6, "disagree": 0}, "mean_difference": -0.00725, "mean_absolute_difference_as_percent_of_the_mean_size": 1.7, "mean_absolute_difference_in_changes_between_members_as_percent_of_their_mean_size": 1.1}, "LAK against r²SCAN": {"on_each_member's_sign": {"agree": 4, "disagree": 0}, "on_each_pair's_order": {"agree": 6, "disagree": 0}, "mean_difference": 0.00675, "mean_absolute_difference_as_percent_of_the_mean_size": 2.3, "mean_absolute_difference_in_changes_between_members_as_percent_of_their_mean_size": 2.5}}}]}